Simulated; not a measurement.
{"formula": "AgCuHgSnSe4", "space_group": "I-4", "property": "orbital make-up of the electronic states", "method": {"name": "r²SCAN+rVV10, with Löwdin's projections of the states", "program": "our DFT code", "known_error": "In our tests on 61 crystals, our DFT code and VASP agreed within 0.05 eV on a centre and 1 point on a share nine times in ten, but another choice of orbitals often changes a share by 10 to 60% of itself, and typically moves a centre by 0.1 eV, or by 0.3 for an early metal's d and 0.7 for a metal's p."}, "notes": ["Our DFT code projects the states on free atoms' orbitals, made orthogonal by Löwdin's method, and our own script averages over energy, so counts and shares are approximate.", "A shell's centre is the mean energy of the middle 80% of its filled states, over all its element's atoms, and its marks are the means around their 10% and 90% points. Its count includes its share of the bonds, so a formally empty shell has one too.", "Energies are from the Fermi level, and states are counted down to −12 eV, or −17 for Hg 5d, Sn 5s, Sn 5p and Se 4p. A shell may have gaps between its marks, so its centre is a mean and needn't be a level. Weight in a distant band can pull a mark far out, and the centre too.", "Densities of states are of both spins, and are converged to about 5%, except beside narrow peaks and in dips. Those at the Fermi level are averaged over about 0.1 eV, so beside a steep edge they take in its tail.", "The rest of the states lies in shells that aren't named, such as most elements' outer s, or in no orbital, as between the atoms. Most metals' empty p shells aren't projected on, so their neighbours' counts and shares take in part of that weight.", "These states are calculated without spin–orbit coupling, which would split Hg 5d, Se 4p and Sn 5p.", "The remaining notes are on the crystal's structure and ground state.", "r²SCAN+rVV10 puts Cu's and Ag's filled d levels too high, so such a compound's gap is typically 0.6 to 1.1 eV too narrow, and can close."], "values": {"filled_shells": {"Ag 4d": {"electrons_per_atom": 9.8, "centre_eV": -3.72, "lower_mark_eV": -4.7, "upper_mark_eV": -1.9}, "Cu 3d": {"electrons_per_atom": 9.7, "centre_eV": -1.92, "lower_mark_eV": -3.5, "upper_mark_eV": -0.8}, "Hg 5d": {"electrons_per_atom": 10.0, "centre_eV": -7.13, "lower_mark_eV": -7.4, "upper_mark_eV": -5.9}, "Sn 5s": {"electrons_per_atom": 1.3, "centre_eV": -8.52, "lower_mark_eV": -14.2, "upper_mark_eV": -4.7}, "Sn 5p": {"electrons_per_atom": 2.0, "centre_eV": null, "lower_mark_eV": null, "upper_mark_eV": -2.0}, "Se 4p": {"electrons_per_atom": 4.7, "centre_eV": -3.36, "lower_mark_eV": -6.2, "upper_mark_eV": -0.8}}, "states_at_the_fermi_level_per_eV_per_atom": 0.006, "mean_states_per_eV_per_atom_in_ranges_from_the_fermi_level": {"−1.5 to 0 eV": 0.68, "−0.3 to 0 eV": 0.17, "0 to 0.3 eV": 0.003, "0 to 1.5 eV": 0.15}, "shares_at_the_fermi_level_percent": {"Se 4p": 63, "Cu 3d": 23, "Ag 4d": 8, "Hg 5d": 2, "Sn 5p": 1, "the rest": 3}, "states_at_the_fermi_level_per_eV_per_atom_of_its_element": {"Ag 4d": 0.004, "Cu 3d": 0.012, "Hg 5d": 0.001, "Sn 5s": 0.0, "Sn 5p": 0.0, "Se 4p": 0.008}}, "structure": {"cell": {"a": 5.82, "c": 12.243}, "sites": [["Ag", "2a", 0, 0, 0], ["Cu", "2c", 0, 0.5, 0.25], ["Hg", "2b", 0, 0, 0.5], ["Sn", "2d", 0, 0.5, 0.75], ["Se", "8g", 0.2334, 0.2587, 0.1349]], "relaxed_in": "r²SCAN+rVV10", "starting_structure": "a calculated one from the Open Quantum Materials Database"}, "ground_state": {"method": "r²SCAN+rVV10", "program": "our DFT code", "energy_above_hull_meV_per_atom": 23, "magnetic_order": "none"}, "notes_on_the_results": {"notes": ["Part of Sn 5p lies far down, among the s bands, which pull its lower mark down to −13.6 eV, and can pull its centre too, which comes out at −5.68 eV, so neither is given as a value.", "Within 1.5 eV of the Fermi level the density of states, per eV and atom and averaged over about 0.1 eV, is highest (1.10) at −1.15 eV. Within 1.5 eV of the Fermi level it is lowest (0.003) at +0.15 eV."]}, "run_times": {"this_property": ["Our DFT code, r²SCAN+rVV10 single point with density of states (8 atoms, 7×7×7 k-mesh, 13×13×13 k-mesh for the density of states): 64 s on 16 vCPUs (AMD EPYC)."]}}